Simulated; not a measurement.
{"formula": "Pb2HgO2F2", "space_group": "C2/m", "property": "spin–orbit splittings at the band edges", "method": {"name": "r²SCAN with spin–orbit coupling", "program": "dft", "known_error": "In our tests on 11 semiconductors with no atom heavier than tellurium, r²SCAN's split-off energies were typically 5% under the measured ones (in Carrier and Wei, arXiv:cond-mat/0403409), while its gaps are usually too narrow, and its spin splittings have had only one test against measurement (Sakano et al., arXiv:1205.3005)."}, "notes": ["The bands, and so the gap, were made self-consistent with spin–orbit coupling, with no atom moved.", "The crystal has an inversion, which with time reversal keeps every level twofold, so no band's spins are split.", "Coordinates of k are in the reciprocal axes of the conventional cell.", "The remaining notes are on the crystal's structure and ground state.", "The gap in r²SCAN is typically 20 to 30% too narrow, by our tests.", "With spin–orbit coupling a gap in r²SCAN is usually too narrow, so it needn't be nearer the real one than the gap without."], "caution": "The crystal's structure or ground state is in some doubt; see the notes after the results.", "values": {"r²SCAN_gap_without_the_coupling_eV": 2.81, "r²SCAN_gap_with_the_coupling_eV": 2.7, "valence_top_at": "zone-boundary point k = (1, 0, −0.5)", "conduction_bottom_at": "near k = (0.44, 0, −0.49)", "valence_spin_splitting_meV": 0, "valence_spin_splitting_coefficient_α_eV_Å": 0, "conduction_spin_splitting_meV": 0, "conduction_spin_splitting_coefficient_α_eV_Å": 0}, "structure": {"cell": {"a": 12.142, "b": 3.716, "c": 6.784, "beta": 122.18}, "sites": [["Pb", "4i", 0.194, 0, 0.7028], ["Hg", "2a", 0, 0, 0], ["O", "4i", 0.1839, 0, 0.0743], ["F", "4i", 0.3625, 0, 0.6362]], "relaxed_in": "r²SCAN", "starting_structure": "a calculated one from the Open Quantum Materials Database"}, "ground_state": {"method": "r²SCAN", "program": "dft", "energy_above_hull_meV_per_atom": 0, "magnetic_order": "none"}, "notes_on_the_results": {"notes": ["Without the coupling, neither edge is a threefold level that lies clear of the other bands, so no split-off energy is given.", "The remaining notes are on the crystal's structure and ground state.", "The crystal's relaxation moved far from the starting structure."]}, "run_times": {"this_property": ["r²SCAN+SOC single point with band energies (7 atoms, 72 k-points, with a search for the band edges over many further k-points): 4 s on 16 vCPUs (AMD EPYC)."]}}